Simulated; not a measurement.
{"formula": "Gd3Si6N11", "space_group": "P4bm", "property": "electric field gradients and quadrupole couplings", "method": {"name": "r²SCAN", "program": "dft", "known_error": "In our tests on 74 crystals, none a known magnet or with a U, 83 quadrupole couplings lay typically 10% from the measured ones, but small ones can be far off, and in four salts with nearly degenerate d orbitals Fe's Mössbauer splittings were mostly 1.6 to 3 times too large."}, "notes": ["The gradients are for atoms at rest. Vzz is the tensor's principal value of largest size. A coupling is the size of eQVzz/h, for the isotope's tabulated quadrupole moment Q (Stone, IAEA, INDC(NDS)-0833, 2021). A site's number counts its element's sites in the structure's order.", "Spin–orbit coupling is left out, which can move the gradients at and beside Gd. In our tests it moved some heavy elements' by next to nothing, and Bi's in Bi₂Se₃ by over half.", "The gradient at Gd1 and Gd2 is less sure than the known error says: in our tests on three metals, Gd's was 0.4 to 1.6 times the measured one.", "The gradients are those of the magnetic state, whose order, uneven filling of the orbitals or slight distortion can give a site a gradient or an asymmetry that the structure's symmetry forbids. Where it makes a site's atoms differ, the largest is given. An NQR line leaves out the hyperfine field of that order, which would split it.", "The remaining notes are on the crystal's structure and ground state.", "The gap in r²SCAN is typically 20 to 30% too narrow, by our tests.", "r²SCAN can choose the wrong magnetic order, or give one to a crystal that really has none."], "caution": "The crystal's structure or ground state is in some doubt; see the notes after the results.", "structure": {"cell": {"a": 9.958, "c": 4.852}, "sites": [["Gd", "2a", 0, 0, 0], ["Gd", "4c", 0.1822, 0.6822, 0.0134], ["Si", "4c", 0.3815, 0.8815, 0.0644], ["Si", "8d", 0.0794, 0.2087, 0.5527], ["N", "2b", 0.5, 0, 0.0953], ["N", "4c", 0.3476, 0.8476, 0.7165], ["N", "8d", 0.078, 0.2256, 0.1987], ["N", "8d", 0.0796, 0.8194, 0.6714]], "relaxed_in": "r²SCAN", "starting_structure": "a guess, made by putting other elements into another crystal's structure, and relaxing or resizing it with learned potentials"}, "values": {"sites": {"Gd1": {"Vzz_1e21_V_per_m2": 20.0, "asymmetry": 0.0, "isotope": "155Gd", "quadrupole_coupling_size_MHz": 614, "highest_NQR_line_MHz": 307}, "Gd2": {"Vzz_1e21_V_per_m2": 11.5, "asymmetry": 0.73, "isotope": "155Gd", "quadrupole_coupling_size_MHz": 352, "highest_NQR_line_MHz": 191}, "Si1": {"Vzz_1e21_V_per_m2": -2.37, "asymmetry": 0.75}, "Si2": {"Vzz_1e21_V_per_m2": 1.82, "asymmetry": 0.17}, "N1": {"Vzz_1e21_V_per_m2": -2.76, "asymmetry": 0.59, "Vzz_axis": "along c", "isotope": "14N", "quadrupole_coupling_size_MHz": 1.37, "highest_NQR_line_MHz": 1.22}, "N2": {"Vzz_1e21_V_per_m2": -3.15, "asymmetry": 0.14, "Vzz_axis": "at 82° to its shortest bond (to Si)", "isotope": "14N", "quadrupole_coupling_size_MHz": 1.55, "highest_NQR_line_MHz": 1.22}, "N3": {"Vzz_1e21_V_per_m2": 1.77, "asymmetry": 0.3, "Vzz_axis": "at 39° to its shortest bond (to Si)", "isotope": "14N", "quadrupole_coupling_size_MHz": 0.874, "highest_NQR_line_MHz": 0.722}, "N4": {"Vzz_1e21_V_per_m2": 1.56, "asymmetry": 0.21, "Vzz_axis": "at 32° to its shortest bond (to Si)", "isotope": "14N", "quadrupole_coupling_size_MHz": 0.77, "highest_NQR_line_MHz": 0.617}}}, "ground_state": {"method": "r²SCAN", "program": "dft", "energy_above_hull_meV_per_atom": 0, "magnetic_order": "ferrimagnetic", "kind_of_order_is_decided_in_this_method": false}, "notes_on_the_results": {"notes": ["By Löwdin's projections, N1's p orbital along the axis of Vzz holds 1.63 electrons, and the two across it 1.47 each on average; N2's p orbital along the axis of Vzz holds 1.64 electrons, and the two across it 1.47 each on average; N3's p orbital along the axis of Vzz holds 1.43 electrons, and the two across it 1.54 each on average. These counts move charge from anions to cations, so they compare only between sites with like neighbours, and to about 0.03 electron. In our tests an imbalance of under 0.2 electron followed the gradient poorly.", "The remaining notes are on the crystal's structure and ground state.", "The magnetic order is undecided, since the lowest states are too close to rank with confidence.", "The gap depends on the order: in r²SCAN and on the same k-points, another state, with opposed spins and no net moment, has a gap that is 0.09 eV wider."]}, "run_times": {"this_property": ["r²SCAN single point with electric field gradients (40 atoms, 108 k-points, spin-polarised): 2.4 min on 16 vCPUs (Intel Xeon).", "r²SCAN single point (40 atoms, 108 k-points, spin-polarised): 2.9 min on 16 vCPUs (Intel Xeon).", "Together these used 85 vCPU-minutes."]}}